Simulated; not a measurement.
{"formula": "RbNaUCl6", "space_group": "P-31c", "property": "magnetic ordering temperature, exchange couplings and magnons", "method": {"name": "r²SCAN+U (U = 1 eV on uranium) fit to collinear orders' energies, with a classical Monte Carlo", "program": "The DFT code and UppASD 6.0.2", "known_error": "Our tests had too few crystals with such spins to give its error."}, "notes": ["These values belong to the calculated collinear order, which may well not be the real one, and another order would have others.", "The couplings are from the energies of collinear orders, with the relaxed crystal held. 9 runs were made, in cells of up to 36 atoms. The k-meshes have 8 to 32 points.", "The Curie–Weiss temperature is much rougher than an ordering temperature, and can have the wrong sign where couplings compete.", "With the same couplings, quantum spins S would have mean-field and Curie–Weiss temperatures (S + 1)/S times as large as these classical ones.", "With a U the couplings and magnons may still be too strong. Classical spins order too low, which can hide that in the temperature.", "The remaining notes are on the crystal's structure and ground state.", "The ground state's moments on uranium are the spins alone, without the orbital moments that spin–orbit coupling brings. The real moments on uranium, and their order, may be quite different, or they may vanish.", "In our tests on UO₂, CeO₂ and CeF₃, the gap in r²SCAN+U was about 1 to 3 eV too narrow (against the measured gaps in Chen and Kaltsoyannis, J. Phys. Chem. C 126, 11426, 2022; Lukens et al., Chemical Science, 2023; and Itoh et al., Journal of Luminescence, 2009).", "With spin–orbit coupling a gap in r²SCAN+U is usually too narrow, so it needn't be nearer the real one than the gap without.", "r²SCAN+U can choose the wrong magnetic order, or give one to a crystal that really has none."], "caution": "Some of these results are doubtful; see the notes after them.", "values": {"curie_temperature_K": null}, "structure": {"cell": {"a": 7.103, "c": 14.207}, "sites": [["Rb", "2b", 0, 0, 0], ["Na", "2c", "1/3", "2/3", 0.25], ["U", "2d", "2/3", "1/3", 0.25], ["Cl", "12i", 0.018, 0.3778, 0.6422]], "relaxed_in": "r²SCAN+U (U = 1 eV on uranium)", "starting_structure": "a calculated one from the Alexandria database"}, "ground_state": {"method": "r²SCAN+U", "program": "dft", "energy_above_hull_meV_per_atom": 0, "magnetic_order": "ferromagnetic", "kind_of_order_is_decided_in_this_method": false}, "notes_on_the_results": {"notes": ["Because of the f moments of U, none of the figures below is given as a value.", "They are fitted to E = −Σ J e·e over pairs of unit vectors, so a positive J favours parallel spins. There are 2 couplings, out to 8.2 Å, which take in those of longer bonds. Of the couplings, 1 is too small to tell from none, and taken as none. The fit misses the energies by 0.00 meV per spin, where those energies span 0.05 meV per spin. The spins are U 2.0 μB, by the orders' net moments. Spin–orbit coupling is left out, and the functional describes the f moments of U badly, so what follows may be far from the truth.", "The chief couplings in meV, each with the first atom's number of such neighbours: U–U +0.01 (6 at 7.10 Å).", "All of one atom's couplings add up to: U +0.07 meV.", "In the model this order is stable against every small turn, so no spiral, canting or other order lies lower.", "In a classical Monte Carlo (UppASD) it orders at 0.14 K, against 0.29 K in mean field. In one direction its order has next to no stiffness, since its layers or chains are hardly coupled or since couplings cancel, and a lone layer or chain of such spins never quite orders. So the Monte Carlo's figure is only an estimate: the temperature at which the order spreads across the finite sample that was simulated, or across one of its layers. Whether and where the real crystal orders would depend on its anisotropy and on quantum fluctuations, which are left out. The Curie–Weiss temperature is +0.29 K for these classical spins.", "Magnons, by UppASD's linear spin-wave theory without anisotropy: their band is 0.11 meV wide, and some spins twist almost freely, at least in one direction, so no stiffness is given for the long waves.", "The remaining notes are on the crystal's structure and ground state.", "The magnetic order is undecided, since the lowest states are too close to rank with confidence. The spins lie 7.1 Å or more apart and hardly couple, so they would be paramagnetic at all but the lowest temperatures."]}, "run_times": {"this_property": ["r²SCAN+U single point, 2 runs (18 atoms, 32 k-points, spin-polarised): 28 to 35 s each on 4 vCPUs (AMD EPYC).", "r²SCAN+U single point, 7 runs (36 atoms, spin-polarised): from 15 s (16 k-points) to 46 s (12 k-points) on 16 vCPUs, summing to 3.4 min.", "UppASD, classical Heisenberg Monte Carlo temperature scan with the model's ground state and spin waves (2 spins and 6 couplings per cell, supercells of some thousands of spins): 33 s on 16 vCPUs (AMD EPYC).", "Together these used 67 vCPU-minutes."]}}